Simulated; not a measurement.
{"formula": "MoF6", "space_group": "Pnma", "property": "relaxed structure and formation energy", "method": {"name": "r²SCAN+rVV10", "program": "dft", "known_error": "On crystals of molecules or chains in our tests, it missed measured formation enthalpies by 0.07 eV per atom and volumes by 3% on average; but in 131 F-rich crystals, r²SCAN+rVV10, mostly without a U, made every volume smaller than the measured one, by 6% on average. Its competing phases and elements may have used any of our builds. Put on one zero, their energies agreed within 0.13 meV per atom in nine of ten, but about one magnetic run in fifty ended in another state."}, "notes": ["A learned potential took the relaxation's first steps, and DFT finished it. No distortion of lower symmetry was looked for, except any that an order of spins or orbitals brings, so the crystal may be unstable against one.", "The hull is built from a list of measured and predicted phases of these elements, in the same method. Most of those were relaxed by a learned potential and then loosely by DFT, which in a few left the potential's cell as it was.", "In our tests the cohesive energies of 22 transition metals missed by 0.4 eV per atom on average, and a compound carries its elements' errors in proportion.", "The cohesive energy is relative to free atoms, and not to free molecules.", "A label such as F1 counts that element's sites, in the structure's order.", "The formation energy is relative to bcc Mo and F₂ molecules.", "In a crystal of molecules, the gap in r²SCAN+rVV10 was typically 35 to 45% narrower than by G₀W₀ in our tests."], "caution": "Some of these results are doubtful; see the notes after them.", "values": {"formation_energy_eV_per_atom": -2.706, "energy_above_hull_meV_per_atom": 0, "cohesive_energy_eV_per_atom": 4.32, "band_gap_eV": 4.5, "gap_is_direct": true, "least_direct_gap_eV": 4.5, "density_g_per_cm3": 3.72, "volume_Å3_per_atom": 13.38, "magnetic_order": "none", "dimensions_of_bonding": 0, "is_polar": false, "nearest_neighbours_Å": {"Mo–F": 1.83}, "neighbours": {"Mo": "6 F at 1.83 Å [MoF₆ octahedron]", "F1": "1 Mo at 1.83 Å", "F2": "1 Mo at 1.83 Å", "F3": "1 Mo at 1.83 Å", "F4": "1 Mo at 1.83 Å"}, "lowest_mixture_of_other_formulas": [{"formula": "MoF5", "space_group": "C2/m", "share_of_atoms": 0.857, "formation_energy_eV_per_atom": -2.7, "structure_is_from": "the Materials Project"}, {"formula": "F2", "space_group": "Cmce", "share_of_atoms": 0.143, "formation_energy_eV_per_atom": -0.092, "structure_is_from": "the Materials Project"}], "energy_above_that_mixture_meV_per_atom": -379}, "measured": ["Measured at an unlisted temperature: a = 9.394 Å, b = 8.543 Å and c = 4.959 Å (Drews et al., Inorganic Chemistry, 2006; COD 4343834). The relaxed volume is 5.9% smaller. In the measured cell, the relaxed fractional coordinates put every atom within 0.08 Å of its measured place.", "Measured: density 3.27 g/cm³ (orthorhombic, 237 K).", "Measured: density 3.393 g/cm³ (orthorhombic, 173.83 K).", "Measured: volume 14.21 Å³/atom (diffraction).", "Measured: volume 14.16 Å³/atom (diffraction)."], "structure": {"cell": {"a": 9.173, "b": 8.395, "c": 4.865}, "sites": [["Mo", "4c", 0.1269, 0.25, 0.085], ["F", "4c", 0.0094, 0.25, 0.7813], ["F", "4c", 0.2437, 0.25, 0.3907], ["F", "8d", 0.0126, 0.0962, 0.2421], ["F", "8d", 0.2411, 0.0959, 0.9299]], "relaxed_in": "r²SCAN+rVV10", "before_relaxation": {"source": "a measured one from the Crystallography Open Database", "space_group": "Pnma", "cell": {"a": 9.394, "b": 8.543, "c": 4.959}, "sites": [["Mo", "4c", 0.1274, 0.25, 0.0886], ["F", "4c", 0.0119, 0.25, 0.795], ["F", "4c", 0.2423, 0.25, 0.3842], ["F", "8d", 0.0175, 0.0999, 0.2437], ["F", "8d", 0.2374, 0.0998, 0.9353]]}}, "notes_on_the_results": {"notes": ["Its volume ends 6% smaller than in the measured structure from which it began. The calculation leaves out thermal and zero-point expansion.", "The strongest bonds, judged by their lengths, form separate MoF₆ groups, and the shortest contact between those is F–F at 2.86 Å.", "Another structure of this formula, one built by analogy with a form of CrF₆, in space group R-3, is level with the crystal, and has nearly the same volume.", "No moments survive from a start with parallel spins.", "The band gap is direct, at Γ."]}, "run_times": {"relaxation_and_ground_state": ["r²SCAN+rVV10 single point (28 atoms, 24 k-points, spin-polarised): 21 s on 4 vCPUs (Intel Xeon 6975P-C).", "r²SCAN+rVV10 relaxation (28 atoms, 24 k-points, 7 steps): 26 s on 4 vCPUs (Intel Xeon 6975P-C).", "r²SCAN+rVV10 relaxation (28 atoms, 108 k-points, 2 steps): 12 s on 16 vCPUs (Intel Xeon).", "r²SCAN+rVV10 single point with band energies (28 atoms, 24 k-points, bands at 54 k-points): 14 s on 16 vCPUs (Intel Xeon).", "r²SCAN+rVV10 single point with band energies (28 atoms, 24 k-points, bands at 4 k-points): 13 s on 4 vCPUs (Intel Xeon 6975P-C).", "Together these used 11 vCPU-minutes."]}}